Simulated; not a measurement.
{"formula": "WSe2", "space_group": "P6_3/mmc", "property": "effective masses", "method": {"name": "r²SCAN+rVV10 without spin–orbit coupling or phonons, as the bare bands' conductivity masses, averaged over each edge's carriers at 300 K", "program": "The DFT code and BoltzTraP2 26.3.1", "known_error": "In our tests against HSE06 with spin–orbit coupling, r²SCAN's mean masses were 8% off for the electrons of 12 semiconductors and 13% off for the holes of nine, which were mostly too light."}, "notes": ["A carrier's mass is the harmonic mean over directions.", "The distance to the next band is the least at one k-point, among the states within 0.1 eV of the edge.", "Spin–orbit coupling on its heavy atoms can change the masses markedly.", "Coordinates of k are in the reciprocal axes of the conventional cell.", "The remaining notes are on the crystal's structure and ground state.", "The gap in r²SCAN+rVV10 is typically 20 to 30% too narrow, by our tests."], "structure": {"cell": {"a": 3.3, "c": 13.15}, "sites": [["W", "2c", "1/3", "2/3", 0.25], ["Se", "4f", "1/3", "2/3", 0.6233]], "relaxed_in": "r²SCAN+rVV10", "starting_structure": "a measured one from the Crystallography Open Database"}, "values": {"electron_mass_mₑ": 0.52, "electron_masses_by_direction_mₑ": {"in the ab plane": 0.54, "along c": 0.48}, "electron_density_of_states_mass_mₑ": 1.7, "effective_density_of_conduction_states_at_300_K_per_cm3": 5.4e+19, "conduction_bottom_at": "near k = (0.18, 0.18, 0)", "distance_to_the_next_conduction_band_eV": 0.62, "hole_mass_mₑ": 0.82, "hole_masses_by_direction_mₑ": {"in the ab plane": 0.77, "along c": 0.96}, "hole_density_of_states_mass_mₑ": 0.83, "effective_density_of_valence_states_at_300_K_per_cm3": 1.9e+19, "valence_top_at": "Γ", "distance_to_the_next_valence_band_eV": 0.43}, "measured": ["Measured on WSe2 (monolayer, P63/mmc): hole mass 0.45 m_e (monolayer, temperature dependence of Shubnikov-de Haas oscillation amplitude).", "Measured on WSe2 (2H (Bernal-stacked) bilayer, P63/mmc): hole mass 0.38 m_e (few layers, 2 layers, scanning SET compressibility).", "Measured on WSe2 (1H monolayer, P63/mmc): hole mass 0.42 m_e (monolayer, doped, scanning SET compressibility).", "Measured on WSe2 (single layer, P63/mmc): hole mass 0.54 m_e (monolayer, film, ARPES).", "Measured on WSe2 (1H monolayer, P63/mmc): hole mass 0.4 m_e (monolayer, doped, scanning SET compressibility)."], "ground_state": {"method": "r²SCAN+rVV10", "program": "dft", "energy_above_hull_meV_per_atom": 0, "magnetic_order": "none"}, "run_times": {"this_property": ["r²SCAN+rVV10 single point with band energies, 4 runs (6 atoms, 98 k-points): from 6 s (bands at 29 k-points) to 12 s (bands at 151 k-points) on 4 vCPUs, summing to 37 s.", "r²SCAN+rVV10 single point with band energies, 2 runs (6 atoms, 98 k-points, bands at 320 k-points): 5 to 6 s each on 16 vCPUs (AMD EPYC).", "BoltzTraP2, band interpolation and Boltzmann transport (6 atoms, 4 bands, 377 irreducible k-points): 43 s on 4 vCPUs (Intel Xeon).", "Together these used 8.3 vCPU-minutes."]}}